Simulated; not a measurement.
{"formula": "Ag3CdCl6", "space_group": "P2_1/c", "property": "band gap", "method": {"name": "HSE06, without phonons or spin–orbit coupling", "program": "dft", "known_error": "In our tests HSE06 and r²SCAN disagreed on which magnets are half-metals, as on Co₂MnSi and Co₂FeSi, and we have no test of one spin's gap against measurement."}, "notes": ["HSE06 exaggerates a metal's splitting of the spins, and can make a half-metal of one that really has no such gap, or no moments.", "The calculation keeps the crystal's symmetry, so it could miss a gap that needs orbitals or charges to order, or atoms to pair.", "The remaining notes are on the crystal's structure and ground state.", "Without a U, r²SCAN can turn an insulating oxide or halide with moments into a metal.", "r²SCAN can give a metal moments that are too large, or that the real one lacks, and can choose the wrong order."], "caution": "The crystal's structure or ground state is in some doubt; see the notes after the results.", "structure": {"cell": {"a": 6.412, "b": 6.844, "c": 12.344, "beta": 121.66}, "sites": [["Ag", "2a", 0, 0, 0], ["Ag", "4e", 0.23, 0.1082, 0.706], ["Cd", "2d", 0.5, 0, 0.5], ["Cl", "4e", 0.1069, 0.0747, 0.2712], ["Cl", "4e", 0.2454, 0.6836, 0.0757], ["Cl", "4e", 0.4146, 0.1818, 0.0937]], "relaxed_in": "r²SCAN", "starting_structure": "a calculated one from the Alexandria database"}, "values": {"band_gap_eV": 0.0, "gap_of_one_spin_eV": 3.29, "sizes_of_the_largest_moments_within_atomic_spheres_μB": {"Ag": 0.17}}, "ground_state": {"method": "r²SCAN", "program": "dft", "energy_above_hull_meV_per_atom": 39, "band_gap_eV": 0.0, "magnetic_order": "ferromagnetic", "kind_of_order_is_decided_in_this_method": false}, "notes_on_the_results": {"notes": ["It is a half-metal in HSE06: the majority spin has a gap of 3.29 eV, with the Fermi level about 0.3 eV above the gap's lower edge.", "In r²SCAN it isn't a half-metal.", "The remaining notes are on the crystal's structure and ground state.", "The magnetic order is undecided, since the lowest states are too close to rank with confidence."]}, "run_times": {"this_property": ["HSE06 single point with band energies (20 atoms, 36 k-points, bands at 9 k-points, spin-polarised): 2.0 min on 32 vCPUs (Intel Xeon).", "PBEsol+U single point (20 atoms, 8 k-points, spin-polarised): 14 s on 4 vCPUs (Intel Xeon).", "HSE06 single point (20 atoms, 36 k-points, spin-polarised): 67 s on 32 vCPUs (Intel Xeon).", "Together these used 1.7 vCPU-hours."]}}